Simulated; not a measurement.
{"formula": "NaSr2OsO6", "space_group": "P-1", "property": "relaxed structure and formation energy", "method": {"name": "r²SCAN", "program": "dft", "known_error": "On oxides and halides in our tests, it missed measured formation enthalpies by 0.07 eV per atom and volumes by 1% on average. Its competing phases and elements may have used any of our builds. Put on one zero, their energies agreed within 0.13 meV per atom in nine of ten, but about one magnetic run in fifty ended in another state."}, "notes": ["A learned potential took the relaxation's first steps, and DFT finished it. No distortion of lower symmetry was looked for, except any that an order of spins or orbitals brings, so the crystal may be unstable against one.", "The values with spin–orbit coupling rest on a further run, with no atom moved and the spins started along c. All the others leave it out.", "The hull is built from a list of measured and predicted phases of these elements, in the same method. Most of those were relaxed by a learned potential and then loosely by DFT, which in a few left the potential's cell as it was.", "In our tests the cohesive energies of 22 transition metals missed by 0.4 eV per atom on average, and a compound carries its elements' errors in proportion.", "The states at the Fermi level are averaged over about 0.1 eV.", "A label such as O1 counts that element's sites, in the structure's order.", "The crystal's structure is within 0.1 Å of space group C2/m.", "The formation energy is relative to bcc Na, fcc Sr (ferromagnetic in r²SCAN, unlike the real metal; the moments lower that metal by about 8 meV per Sr atom), hcp Os and O₂ molecules.", "Without a U, r²SCAN can turn an insulating oxide or halide with moments into a metal.", "The magnetic orders were compared without spin–orbit coupling, which is strong on Os, and can change which is lowest.", "r²SCAN can give a metal moments that are too large, or that the real one lacks, and can choose the wrong order."], "structure": {"cell": {"a": 5.66, "b": 5.678, "c": 5.759, "alpha": 60.54, "beta": 89.49, "gamma": 60.12}, "sites": [["Na", "1a", 0, 0, 0], ["Sr", "2i", 0.2432, 0.508, 0.7386], ["Os", "1f", 0.5, 0, 0.5], ["O", "2i", 0.2262, 0.9931, 0.3246], ["O", "2i", 0.2339, 0.4569, 0.3218], ["O", "2i", 0.3591, 0.9235, 0.8054]], "relaxed_in": "r²SCAN", "before_relaxation": {"source": "a calculated one from the Alexandria database", "space_group": "R-3", "cell": {"a": 5.894, "c": 13.829}, "sites": [["Na", "3a", 0, 0, 0], ["Sr", "6c", 0, 0, 0.2541], ["Os", "3b", 0, 0, 0.5], ["O", "18f", 0.0399, 0.4446, 0.2458]]}}, "values": {"formation_energy_eV_per_atom": -2.17, "energy_above_hull_meV_per_atom": 9, "cohesive_energy_eV_per_atom": 5.15, "band_gap_eV": 0.0, "states_at_fermi_level_per_eV_per_atom": 0.37, "unenhanced_sommerfeld_coefficient_mJ_per_K2_per_mol_of_atoms": 0.88, "density_g_per_cm3": 6.06, "volume_Å3_per_atom": 13.27, "magnetic_order": "ferromagnetic", "kind_of_order_is_decided_in_this_method": true, "net_moment_μB_per_formula_unit": 1.0, "formation_energy_with_spin_orbit_eV_per_atom": -2.174, "band_gap_with_spin_orbit_eV": 0.0, "states_at_fermi_level_with_spin_orbit_per_eV_per_atom": 0.35, "dimensions_of_bonding": 3, "is_polar": false, "nearest_neighbours_Å": {"Os–O": 1.87, "Na–O": 2.25, "Sr–O": 2.5}, "neighbours": {"Na": "6 O (4 at 2.25 and 2 at 2.27 Å) [NaO₆ octahedron, angles 85 to 95°]", "Sr": "12 O at 2.50 to 3.34 Å [distorted SrO₁₂ cuboctahedron]", "Os": "6 O (2 at 1.87, 2 at 1.88 and 2 at 1.89 Å) [OsO₆ octahedron]", "O1": "1 Os at 1.88 Å, 1 Na at 2.25 Å and 4 Sr (2 at 2.56 to 2.59 and 2 at 3.12 to 3.24 Å)", "O2": "1 Os at 1.89 Å, 1 Na at 2.25 Å and 4 Sr (2 at 2.56 to 2.62 and 2 at 3.07 to 3.23 Å)", "O3": "1 Os at 1.87 Å, 1 Na at 2.27 Å and 3 Sr (1 at 2.50, 1 at 2.86 and 1 at 2.93 Å)"}, "shortest_distances_of_other_pairs_Å": {"Sr–Os": 3.46, "Na–Sr": 3.48, "Sr–Sr": 3.97}, "lowest_mixture_of_other_formulas": [{"formula": "Sr11Os4O24", "space_group": "I4_1/a", "share_of_atoms": 0.52, "formation_energy_eV_per_atom": -2.4, "structure_is_from": "the Materials Project"}, {"formula": "Na5OsO6", "space_group": "C2/m", "share_of_atoms": 0.24, "formation_energy_eV_per_atom": -1.619, "structure_is_from": "the Materials Project"}, {"formula": "Sr2OsO6", "space_group": "P-3", "share_of_atoms": 0.24, "formation_energy_eV_per_atom": -2.091, "structure_is_by_analogy": true}], "energy_above_that_mixture_meV_per_atom": -31}, "notes_on_the_results": {"notes": ["The crystal's relaxation began in space group R-3 with 10 atoms in the primitive cell, and didn't keep that symmetry.", "Through its 6 O, Na shares faces with 8 Sr, and corners with 6 Os. Through its 12 O, Sr shares faces with 4 Na, 6 Sr and 4 Os, and corners with 12 Sr. Through its 6 O, Os shares faces with 8 Sr, and corners with 6 Na.", "The crystal lies 9 meV per atom above another structure of this formula, one from OQMD in space group P2_1/c. That structure has a formation energy of −2.179 eV per atom and 13.4 Å³ per atom, and is listed with 20 atoms in its primitive cell. On its own mesh of k-points, that structure's gap is zero in r²SCAN (a full calculation may find another magnetic order, and a gap that differs by about 1 eV)."]}, "run_times": {"relaxation_and_ground_state": ["The learned potential PET-MAD, first guess at the structure, which DFT may not use (10 atoms): 16 s on 4 vCPUs (AMD EPYC).", "r²SCAN single point, 9 runs (10 atoms): from 7 s (5×5×5 k-mesh, light settings) to 17 s (98 k-points, spin-polarised, light settings) on 4 vCPUs (Intel Xeon), summing to 1.8 min.", "r²SCAN single point, 9 runs (spin-polarised): from 11 s (20 atoms, 81 k-points, light settings) to 64 s (40 atoms, 196 k-points) on 16 vCPUs (Intel Xeon), summing to 3.5 min.", "r²SCAN relaxation, 7 runs (spin-polarised): from 17 s (10 atoms, 7×7×7 k-mesh, 5 steps) to 2.4 min (40 atoms, 196 k-points, 5 steps) on 16 vCPUs (Intel Xeon), summing to 10 min.", "r²SCAN single point with band energies, 2 runs (10 atoms, 9×9×9 k-mesh, spin-polarised): 30 s (bands at 21 k-points) and 69 s (bands at 868 k-points) on 16 vCPUs (Intel Xeon).", "r²SCAN single point with density of states (10 atoms, 5×5×5 k-mesh, 10×10×10 k-mesh for the density of states, spin-polarised): 22 s on 16 vCPUs (Intel Xeon).", "r²SCAN+SOC single point with density of states (10 atoms, 5×5×5 k-mesh, 10×10×10 k-mesh for the density of states): 86 s on 16 vCPUs (Intel Xeon).", "Together these used 4.8 vCPU-hours."]}}